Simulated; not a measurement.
{"subject": "Diffusion of one Co adatom on one layer of pseudomorphic Cu on Mo(110)", "series": ["Adatoms on one layer of pseudomorphic Cu on Mo(110), in which the adatom changes", "Co adatoms on Mo(110), with a pseudomorphic cap beneath them, in which the cap changes"], "substrate": "The cell has Cu₁₆Mo₄₈ and one adatom, in 10.89 × 10.89 Å at 109°, and is 22.2 Å high. It was cut from the bcc crystal (a = 3.143 Å in r²SCAN+rVV10), with close-packed rows along x, and its lowest 32 atoms are held. The added element's arrangement is a chosen model, begun on the sites that continue the metal's own stacking, and wasn't compared with others, such as mixed, clustered or misfitted ones. The clean slab was relaxed in each semilocal method, also from one random shake, which found nothing lower by over 0.02 eV. No other reconstruction was tried, whatever the real face does.", "method": {"r²SCAN+rVV10": "Plane-wave PAW in the DFT code, with a cutoff of 510 eV (the middle of a smooth one), 3 × 3 k-points centred on Γ, Gaussian smearing of 0.15 eV extrapolated to zero, and a dipole correction. Spin is collinear, with a free moment. Each site and saddle is converged to 0.03 eV/Å on DFT's own forces, and each saddle's DFT curvature along its path is negative or nearly zero, unless a doubt says otherwise. Forces had an SCF tolerance of 1e-6 eV an atom, which is looser than the default. Each energy had the default, and the program's search for lower electronic states.", "PBEsol": "Converged in the same way at its own lattice constant (-0.4%), with a cutoff of 420 eV. r²SCAN+rVV10's points didn't give its barriers, so it had a search of its own, from those paths.", "RPBE": "Converged in the same way at its own lattice constant (+1.0%), with a cutoff of 420 eV. r²SCAN+rVV10's points didn't give its barriers, so it had a search of its own, from those paths.", "search": "The learned potential PET-OMat-S v1.0.0, corrected to this case's 34 r²SCAN+rVV10 points, proposed the structures. From 6 unlike places it found 1 site and traced 2 paths between sites, and 3 exchanges with one surface atom, of which DFT followed the lowest if it came within about 0.6 eV of the hops. Every energy here is DFT's, but which sites a saddle joins, and the stability of each point in other directions, rest on that corrected potential.", "left_out": "The energies have no zero-point or thermal part, and no spin–orbit coupling. The cell is neutral, and the surface has no defects but those named."}, "known_errors": ["No measurement on a strained, capped, alloyed or partly covered metal was compared. Against 87 measured barriers on flat faces, mostly of metals, r²SCAN+rVV10's median error is 26% (0.08 eV), more often too high than too low, which misses our mark of 20%. Between cases that share an adatom or a substrate and differ by over 0.1 eV, it has the right order in 169 of 186 pairs, with a mean error of 47% of the mean difference. The measurements have errors too, and those of different laboratories sometimes differ severalfold. On the 67 that all three have, the median errors are 25% in r²SCAN+rVV10, 26% in PBEsol and 19% in RPBE.", "Against 26 measured adsorption energies of metal atoms, nearly all on metals, r²SCAN+rVV10's median error is 26% (0.53 eV; always guessing the measured median gives 15%), and it binds too strongly in 21. That misses our mark of 10%.", "A harder search from other starts, begun on another potential, was made for 24 random cases of this sort. It changed none of 31 barriers by over 0.03 eV, and 2 more had a value in only one of the searches. Rearranged structures are only met by chance, and it met one over 0.1 eV below the usual search's lowest in 1 of those cases. In one its lowest site was 1.6 eV (20%) higher.", "In 15 random cases on flat metals, two more layers with a finer k-mesh and more vacuum changed barriers by a mean of 0.01 eV (2% of their mean size) and at most 0.03 eV, and adsorption energies by a mean of 0.04 eV (1% or less of their mean size) and at most 0.14 eV. In 1 case the larger cell gave no barrier. In one more the two cells' lowest sites were unlike structures, 2.8 eV apart.", "In 11 random cases on flat metals, a wider cell changed barriers by a mean of 0.01 eV (3% of their mean size) and at most 0.07 eV, and adsorption energies by a mean of 0.04 eV (1% of their mean size) and at most 0.11 eV. In one more the two cells' lowest sites were unlike structures, 1.1 eV apart."], "meanings": "An adsorption energy is from the clean slab and the free atom, and is negative where the atom binds. A barrier for hopping is the highest saddle on the lowest route that was found from the adatom's lowest site to a copy of it, less that site's energy. A structure counts as rearranged, and not as a site, if an atom of the slab has left its place, or if the adatom lies over 2 Å below where it would touch the slab from above (by covalent radii). In an exchange the adatom takes a surface atom's place, and that atom becomes the adatom. Its barrier also counts from the lowest site.", "doubts": ["Some of these results are doubtful; see the notes after them."], "energies_eV": {"barrier for hopping, in the easiest direction": {"r²SCAN+rVV10": 0.616, "RPBE": 0.546}, "barrier for exchange with a surface atom": {"r²SCAN+rVV10": 0.003}, "adsorption energy": {"r²SCAN+rVV10": -3.753, "RPBE": -2.911}, "adsorption energy in the rearranged structure": {"r²SCAN+rVV10": -4.062}}, "not_found": ["PBEsol has no barrier for hopping in the easiest direction, as the starts that were followed sank or reacted on the learned potential. That is no proof that DFT has no site on the surface.", "RPBE has no barrier for exchange with a surface atom, as it puts the saddle's structure 0.001 eV below the site's."], "agreement_between_methods": ["The barrier for hopping spans 0.070 eV among these 2 methods, or 12% of their mean size.", "The adsorption energy spans 0.842 eV among these 2 methods, or 25% of their mean size.", "They agree on the sign of each energy that more than one of them gives."], "routes_in_r²SCAN+rVV10": {"barrier for hopping, in the easiest direction": "Routes of this height span the whole plane. On the corrected potential one of them has 2 moves, of 1.8 and 1.3 Å, and advances by (-0.9, 2.6) Å.", "barrier for exchange with a surface atom": "On the corrected potential the Cu atom that is pushed out ends 3.3 Å from where the adatom was, along [001]."}, "sites_and_saddles_in_r²SCAN+rVV10": {"lowest site": {"place": "a threefold site", "nearest_neighbours_A": "1 Cu at 2.27, 2 Cu at 2.29, 1 Mo at 2.44, 1 Cu at 2.68", "height_over_the_clean_slab's_outermost_atom_A": 0.42, "most_displaced_atom_of_the_slab": "Cu, by 0.65 Å", "adatom's_Bader_charge_e": 0.01, "adatom's_Hirshfeld_moment_muB": 1.88, "cell's_moment_muB": 1.95, "change_in_the_work_function_eV": 0.1, "atoms_around_the_adatom_A": "Co 0.00 0.00 0.00; Cu 1.83 -1.30 -0.35; Cu -1.96 -1.15 -0.32; Cu 0.44 2.23 -0.32; Mo -0.53 0.38 -2.35; Cu -2.16 1.54 -0.39; Mo 0.41 -2.17 -2.39; Mo 2.19 0.34 -2.38; Cu -0.56 -3.44 -0.41; Cu 3.07 1.68 -0.41; Mo -3.25 0.37 -2.41; Mo -2.31 -2.22 -2.50; Mo -1.43 2.95 -2.41; Mo 1.33 2.93 -2.50"}, "saddle of the hop": {"energy_over_the_lowest_site_eV": 0.616, "place": "a short bridge", "nearest_neighbours_A": "2 Cu at 2.29, 1 Cu at 2.69, 1 Cu at 2.70", "height_over_the_clean_slab's_outermost_atom_A": 1.48, "most_displaced_atom_of_the_slab": "Cu, by 0.38 Å", "adatom's_Bader_charge_e": 0.1, "adatom's_Hirshfeld_moment_muB": 2.17, "cell's_moment_muB": 2.25, "change_in_the_work_function_eV": -0.05, "adatom's_rough_share_of_the_motion_along_the_path": 0.83, "atoms_around_the_adatom_A": "Co 0.00 0.00 0.00; Cu 1.73 -0.10 -1.51; Cu -1.73 0.10 -1.51; Cu 0.50 2.25 -1.38; Cu -0.51 -2.26 -1.38; Mo 0.46 -1.27 -3.50; Mo -0.47 1.27 -3.50; Cu -2.27 2.61 -1.46; Cu 2.27 -2.62 -1.46"}, "saddle of the exchange": {"energy_over_the_lowest_site_eV": 0.003, "nearest_neighbours_A": "1 Cu at 2.26, 1 Cu at 2.29, 1 Cu at 2.31, 1 Mo at 2.43", "height_over_the_clean_slab's_outermost_atom_A": 0.36, "most_displaced_atom_of_the_slab": "Cu, by 0.75 Å", "adatom's_Bader_charge_e": 0.0, "adatom's_Hirshfeld_moment_muB": 1.88, "cell's_moment_muB": 1.99, "change_in_the_work_function_eV": 0.1, "adatom's_rough_share_of_the_motion_along_the_path": 0.26, "atoms_around_the_adatom_A": "Co 0.00 0.00 0.00; Cu -1.85 1.28 -0.25; Cu -0.28 -2.26 -0.22; Cu 1.93 1.24 -0.28; Mo 0.67 -0.32 -2.31; Cu 2.27 -1.43 -0.32; Mo -2.05 -0.28 -2.35; Mo -0.28 2.22 -2.27; Cu -2.88 -1.54 -0.33; Cu 0.71 3.58 -0.34; Mo -1.19 -2.85 -2.43; Mo 1.57 -2.89 -2.33; Mo 3.38 -0.31 -2.36; Mo 2.45 2.29 -2.43; Cu -2.03 3.65 -0.34"}, "end of the exchange": {"nearest_neighbours_A": "1 Cu at 2.30, 1 Mo at 2.37, 1 Cu at 2.49, 1 Cu at 2.65, 1 Cu at 2.68, 1 Mo at 2.68, 1 Mo at 2.73", "height_over_the_clean_slab's_outermost_atom_A": -0.07, "most_displaced_atom_of_the_slab": "Cu, by 1.84 Å, with its neighbours 1 Cu at 2.29, 1 Co at 2.30, 1 Cu at 2.33, 1 Cu at 2.62, 1 Mo at 2.70 Å", "place": "in the place of the atom that it pushed out", "adatom's_Bader_charge_e": -0.1, "adatom's_Hirshfeld_moment_muB": 1.81, "cell's_moment_muB": 1.91, "change_in_the_work_function_eV": 0.08, "atoms_around_the_adatom_A": "Co 0.00 0.00 0.00; Cu -0.68 -2.00 0.91; Mo 0.96 0.78 -2.02; Cu -1.06 2.25 0.12; Cu 1.66 2.06 0.06; Cu 2.64 -0.45 0.07; Mo -0.89 -1.80 -1.77; Mo -1.79 0.77 -1.90; Cu -2.71 -0.55 0.12; Mo 1.82 -1.79 -1.94; Cu 1.13 -3.22 0.08; Mo 0.00 3.33 -1.92; Cu -2.42 -3.27 0.15; Mo 0.01 -0.51 -4.12"}, "rearranged structure": {"energy_over_the_lowest_site_eV": -0.309, "nearest_neighbours_A": "1 Cu at 2.36, 2 Mo at 2.48, 2 Cu at 2.56, 1 Mo at 2.88, 1 Mo at 2.89", "height_over_the_clean_slab's_outermost_atom_A": -0.08, "most_displaced_atom_of_the_slab": "Cu, by 2.24 Å, with its neighbours 2 Cu at 2.29, 1 Co at 2.36, 1 Cu at 2.55, 1 Mo at 2.72 Å", "adatom's_Bader_charge_e": -0.09, "adatom's_Hirshfeld_moment_muB": 1.85, "cell's_moment_muB": 2.07, "change_in_the_work_function_eV": 0.08, "atoms_around_the_adatom_A": "Co 0.00 0.00 0.00; Cu -1.76 1.24 0.98; Mo -0.98 -1.22 -1.92; Mo 0.83 1.33 -1.92; Cu 2.55 0.10 0.09; Cu 0.76 -2.44 0.09; Mo 1.75 -1.24 -1.93; Mo -1.88 1.33 -1.73; Cu 1.61 2.68 0.09; Cu -1.99 -2.42 0.09; Cu -3.39 -0.13 0.16; Cu -1.01 3.24 0.16; Mo -0.08 0.05 -4.10"}}, "in_the_other_searches": {"RPBE": {"lowest site": {"nearest_neighbours_A": "1 Cu at 2.30, 1 Cu at 2.31, 1 Cu at 2.32, 1 Mo at 2.33", "size_of_the_adatom's_moment_muB": 1.31}, "saddle of the easiest hop": {"place": "a short bridge", "nearest_neighbours_A": "2 Cu at 2.35, 1 Cu at 2.75, 1 Cu at 2.77", "size_of_the_adatom's_moment_muB": 2.14}}}, "clean_surface": {"work_function_eV": {"r²SCAN+rVV10": 4.4, "PBEsol": 4.45, "RPBE": 4.14}, "top_layer's_d_band_centre_from_the_Fermi_level_eV": {"r²SCAN+rVV10": {"Cu": -2.47}}}, "free_atom": {"moment_muB": {"r²SCAN+rVV10": 3.0, "PBEsol": 3.0, "RPBE": 3.0}}, "notes_on_the_results": {"doubts": ["RPBE converged on a lower saddle than the one given, which the search's last paths don't include, so it may have missed a lower route.", "RPBE converged on a lower minimum than the one given, which the search's last paths don't include, so it may have missed a lower site.", "The search met a structure in which the atom has gone beneath the surface, or displaced or reacted with its atoms, and which is 0.31 eV lower in r²SCAN+rVV10 and 0.67 eV lower in RPBE. So any barriers are those of a metastable adatom, and the barrier to that structure, which wasn't calculated, may be lower.", "In RPBE a path between sites that is lower than the hop leads down into a rearranged structure, on the corrected potential. It wasn't counted as a hop, so the atom may well sink or react before it hops, and no rates are given.", "At the lowest site the atom lies at least partly within the top layer, so it is no ordinary adatom, and a hop's barrier includes its climb out."]}, "run_times": ["r²SCAN+rVV10 relaxation of a bulk metal in the DFT code (1 atoms): 9 s on 8 vCPUs (AMD EPYC).", "r²SCAN+rVV10 relaxation of a clean slab (64 atoms): 375 s on 16 vCPUs (AMD EPYC).", "search for sites and paths on the learned potential PET-OMat-S v1.0.0 (65 atoms): 199 s on 8 vCPUs (AMD EPYC).", "r²SCAN+rVV10 single points that steer the search in the DFT code, 9 runs (65 atoms): 178 to 967 s each on 16 vCPUs (AMD EPYC, Intel Xeon, Intel Xeon 6975P-C).", "search for sites and paths on the learned potential PET-OMat-S v1.0.0, corrected to the DFT points so far, 17 runs (65 atoms): 99 to 1,066 s each on 8 vCPUs (AMD EPYC, Intel Xeon).", "r²SCAN+rVV10 points that settle a minimum, and its search for lower states, in the DFT code, 3 runs (65 atoms): 527 to 996 s each on 16 vCPUs (AMD EPYC, Intel Xeon 6975P-C).", "r²SCAN+rVV10 points that settle a saddle, and its search for lower states, in the DFT code, 3 runs (65 atoms): 933 to 2,672 s each on 16 vCPUs (AMD EPYC, Intel Xeon, Intel Xeon 6975P-C).", "r²SCAN+rVV10 single point of a clean slab, with the search for lower states, in the DFT code (64 atoms): 614 s on 16 vCPUs (Intel Xeon).", "r²SCAN+rVV10 states of a free atom in the DFT code (1 atoms): 152 s on 8 vCPUs (AMD EPYC).", "r²SCAN+rVV10 single points for the adatom's vibrations in the DFT code, 2 runs (65 atoms): 1,774 to 2,388 s each on 16 vCPUs (AMD EPYC 9755, Intel Xeon).", "PBEsol relaxation of a bulk metal in the DFT code (1 atoms): 7 s on 8 vCPUs (AMD EPYC).", "PBEsol relaxation of a clean slab, 2 runs (64 atoms): 21 to 232 s each on 16 vCPUs (AMD EPYC).", "PBEsol single point of a clean slab, with the search for lower states, in the DFT code (64 atoms): 183 s on 16 vCPUs (AMD EPYC).", "PBEsol states of a free atom in the DFT code (1 atoms): 26 s on 8 vCPUs (AMD EPYC).", "PBEsol points that settle a minimum, and its search for lower states, in the DFT code (65 atoms): 1,128 s on 16 vCPUs (Intel Xeon 6975P-C).", "PBEsol points that settle a saddle, and its search for lower states, in the DFT code, 2 runs (65 atoms): 302 to 307 s each on 16 vCPUs (Intel Xeon, Intel Xeon 6975P-C).", "PBEsol single points that steer the search in the DFT code, 2 runs (65 atoms): 373 to 833 s each on 16 vCPUs (Intel Xeon).", "RPBE relaxation of a bulk metal in the DFT code (1 atoms): 7 s on 8 vCPUs (AMD EPYC).", "RPBE relaxation of a clean slab, 2 runs (64 atoms): 26 to 214 s each on 16 vCPUs (AMD EPYC).", "RPBE single point of a clean slab, with the search for lower states, in the DFT code (64 atoms): 200 s on 16 vCPUs (AMD EPYC).", "RPBE states of a free atom in the DFT code (1 atoms): 30 s on 8 vCPUs (AMD EPYC).", "RPBE points that settle a minimum, and its search for lower states, in the DFT code, 2 runs (65 atoms): 724 to 1,081 s each on 16 vCPUs (AMD EPYC, Intel Xeon).", "RPBE points that settle a saddle, and its search for lower states, in the DFT code, 2 runs (65 atoms): 427 to 1,759 s each on 16 vCPUs (AMD EPYC, Intel Xeon).", "RPBE single points that steer the search in the DFT code, 2 runs (65 atoms): 279 to 570 s each on 16 vCPUs (Intel Xeon, Intel Xeon 6975P-C).", "PBEsol points that settle a saddle, and its search for lower states, in the DFT code (65 atoms): 46 s on one H100.", "PBEsol single points that steer the search in the DFT code, 2 runs (65 atoms): 14 to 17 s each on one H100.", "RPBE points that settle a saddle, and its search for lower states, in the DFT code, 4 runs (65 atoms): 37 to 191 s each on one H100.", "RPBE single points that steer the search in the DFT code, 3 runs (65 atoms): 11 to 13 s each on one H100.", "RPBE points that settle a minimum, and its search for lower states, in the DFT code, 2 runs (65 atoms): 24 to 38 s each on one H100."]}